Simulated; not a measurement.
{"formula": "Ba7Al10", "space_group": "R-3m", "property": "magnetic ground state among collinear orders", "method": {"name": "r²SCAN", "program": "dft", "known_error": "On metals with no moment on V to Ni or in an f shell in our tests, it told rightly whether a magnet has a net moment or is an antiferromagnet in 4 of 7, gave moments to 7 of 18 that have no magnetic order, and made weak magnets' moments several times too large. Its competing phases and elements may have used one too. Put on one zero, their energies agreed within 0.13 meV per atom in nine of ten, but about one magnetic run in fifty ended in another state."}, "notes": ["The moments are spins alone, and a site's is that within a sphere whose radius is about 0.4 of its atom's shortest bond.", "A label such as Ba2 counts that element's sites, in the structure's order.", "The polarisation is averaged over about 0.1 eV."], "caution": "Some of these results are doubtful; see the notes after them.", "structure": {"cell": {"a": 6.06, "c": 49.345}, "sites": [["Ba", "3a", 0, 0, 0], ["Ba", "6c", 0, 0, 0.1399], ["Ba", "6c", 0, 0, 0.3707], ["Ba", "6c", 0, 0, 0.4468], ["Al", "6c", 0, 0, 0.2168], ["Al", "6c", 0, 0, 0.2985], ["Al", "18h", 0.1576, 0.8424, 0.9247]], "relaxed_in": "r²SCAN", "starting_structure": "a calculated one from the Materials Project"}, "values": {"magnetic_order": "ferromagnetic", "kind_of_order_is_decided_in_this_method": true, "net_moment_μB_per_formula_unit": 0.72, "magnetisation_T": 0.016, "site_moments_μB": {"Ba2": 0.04, "Ba4": 0.04}, "spin_polarisation_at_fermi_level_percent": 10, "list_of_orders": [{"order": "parallel spins", "energy_meV_per_magnetic_atom": -9.9}, {"order": "no moments", "energy_meV_per_magnetic_atom": 0}]}, "ground_state": {"method": "r²SCAN", "program": "dft", "energy_above_hull_meV_per_atom": 0}, "notes_on_the_results": {"notes": ["By their coarse meshes of k-points, the list's energies can be several meV off.", "DFT often gives a metal weak moments that the real one lacks, so this one's may not be real.", "This is the lowest state found from seven collinear starts. The list's distances and energies, per magnetic atom, are from rougher runs with fewer k-points, on the structure relaxed from parallel spins. With the full k-points, and relaxed only where that promised a gain, the best other state lies 9.5 meV per magnetic atom higher. Most of the moment lies outside the spheres of the atoms that count as magnetic, so these energies aren't couplings between those atoms' spins. The atoms that count as magnetic here are 4/7 of the Ba."]}}